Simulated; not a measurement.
{"formula": "SiO2", "space_group": "Cm", "property": "piezoelectric response", "method": {"name": "r²SCAN, from the Berry phases and stresses of strained cells, the Born charges and the vibrations at Γ, at 0 K", "program": "dft", "known_error": "In our tests of r²SCAN on three crystals like wurtzite, d₃₃ was 2 to 20% from the measured one, and a soft crystal's coefficients, or those whose electrons' and atoms' parts largely cancel, can be much further off."}, "notes": ["The coefficients are the independent ones of one domain, in Voigt's notation, with x along a and y in the plane of a and b. e is for a held strain, and d for a free crystal. Both change sign in the inverted crystal.", "The remaining notes are on the crystal's structure and ground state.", "A real form can lie above another if it is made at high pressure or temperature. DFT can also misrank two forms, as r²SCAN puts rutile above anatase, and hcp Co above bcc.", "The gap in r²SCAN is typically 20 to 30% too narrow, by our tests."], "caution": "Some of these results are doubtful; see the notes after them.", "structure": {"cell": {"a": 10.437, "b": 15.082, "c": 8.926, "beta": 105.6}, "sites": [["Si", "4b", 0, 0.1022, 0], ["Si", "4b", 0.0474, 0.2563, 0.7947], ["Si", "4b", 0.0985, 0.102, 0.3596], ["Si", "4b", 0.2077, 0.3975, 0.0193], ["Si", "4b", 0.2513, 0.2448, 0.5845], ["Si", "4b", 0.3054, 0.398, 0.3781], ["O", "2a", 0.0327, 0, 0.9714], ["O", "2a", 0.1469, 0, 0.3822], ["O", "2a", 0.6618, 0, -0.0016], ["O", "2a", 0.7705, 0, 0.4044], ["O", "4b", 0.0576, 0.1632, 0.8862], ["O", "4b", 0.069, 0.1291, 0.1785], ["O", "4b", 0.091, 0.3364, 0.9174], ["O", "4b", 0.1439, 0.2516, 0.6827], ["O", "4b", 0.2134, 0.1645, 0.4612], ["O", "4b", 0.237, 0.3696, 0.2001], ["O", "4b", 0.2494, 0.3373, 0.4934], ["O", "4b", 0.3407, 0.3839, 0.9617], ["O", "4b", 0.3968, 0.2254, 0.6964], ["O", "4b", 0.4649, 0.3856, 0.4165]], "relaxed_in": "r²SCAN", "starting_structure": "a measured one from the Crystallography Open Database"}, "values": {"largest_longitudinal_e_C_per_m2": null, "largest_longitudinal_d_pC_per_N": null, "largest_shear_d_pC_per_N": null, "size_of_hydrostatic_d_pC_per_N": null, "largest_longitudinal_g_mV_m_per_N": null, "largest_thickness_coupling_k2_percent": null, "largest_shear_thickness_coupling_k2_percent": null, "largest_clamped_film_e31f_C_per_m2": null, "largest_harvesting_figure_GPa": null, "e_C_per_m2": null, "d_pC_per_N": null}, "ground_state": {"method": "r²SCAN", "program": "dft", "energy_above_hull_meV_per_atom": 21, "magnetic_order": "none"}, "notes_on_the_results": {"notes": ["The numbers that follow are only as calculated, and are too unsure to count as results. A small error in the forces would change the coefficients e by more than a quarter, mostly through the vibration at 23 cm⁻¹. That vibration's kinetic energy is 83% O and 17% Si.", "Piezoelectric stress coefficients, with x along a and y in the plane of a and b: e₁₁ = −0.12, e₁₂ = −0.03, e₁₃ = −0.05, e₁₅ = −0.01, e₂₄ = 0.00, e₂₆ = 0.01, e₃₁ = −0.07, e₃₂ = −0.02, e₃₃ = −0.04 and e₃₅ = 0.01 C/m².", "Elastic constants, with the atoms free and no field: C₁₁ = 14.0, C₁₂ = 15.4, C₁₃ = 12.5, C₂₂ = 65.4, C₂₃ = 41.6, C₃₃ = 58.2, C₄₄ = 15.0, C₅₅ = 37.2, C₆₆ = 30.7, C₁₅ = 1.9, C₂₅ = 2.6, C₃₅ = 1.8 and C₄₆ = −9.8 GPa.", "The longitudinal e is largest in size along (x, y, z) = (0.96, 0.00, 0.28), at −0.13 C/m². Of that, +0.01 comes from the electrons with the atoms held, and −0.14 from the atoms' shifts, to which the vibration at 23 cm⁻¹ (83% O and 17% Si, by kinetic energy) gives −0.10.", "The coupling k² of a plate's longitudinal thickness vibration is too unsure to count as a result, since a strain or a vibration is so soft that a small error in its stiffness would change it by more than a quarter. A shear thickness vibration's k² is too unsure to count as a result, since a small error in the forces would change it by more than a quarter.", "A clamped film's transverse coefficient e₃₁,f is too unsure to count as a result, since a small error in the forces would change it by more than a quarter.", "The strain coefficients d are too unsure to count one by one, since together they would change by more than a quarter with C₁₁, C₂₂, … C₆₆ each 1 GPa stiffer and the vibrations stiffer by their likely error. Most of that change comes from the vibrations, the lowest of which is at 23 cm⁻¹. So stiffened, the largest longitudinal d would be 1.1 pC/N, a plate's largest voltage coefficient g would be 42.1 mV m/N and the largest shear coefficient would be 1.2 pC/N. The hydrostatic coefficient is too unsure to count as a result, since a small error in the forces would change it by more than a quarter.", "Those oversensitive figures came out as follows: the longitudinal k² 4.3%, the shear k² 4.3%, e₃₁,f 0.19 C/m², e₃₁,f²/ε 1.3 GPa, the largest longitudinal d 11.2 pC/N, a plate's largest g 398.7 mV m/N, the largest shear coefficient 12.2 pC/N and the hydrostatic coefficient 10.2 pC/N.", "The lowest vibration at Γ, at 23 cm⁻¹, is too near zero to tell whether the crystal would distort.", "The remaining notes are on the crystal's structure and ground state.", "The crystal's relaxation moved far from the starting structure.", "The crystal lies 21 meV per atom above another structure of this formula, a measured one (COD 9005017) in space group P3_221."]}, "run_times": {"this_property": ["r²SCAN DFPT Γ-point phonons, permittivity and Born charges with their ground state (36 atoms, 18 k-points, further k-points of its own for the field's response): 8 s on one H100 GPU.", "r²SCAN single point with Berry-phase polarisation, 9 runs (36 atoms, 3×3×3 k-mesh): 16 to 33 s each on 16 vCPUs (Intel Xeon), summing to 3.4 min.", "Together these used 54 vCPU-minutes and 8 s of an H100."]}}